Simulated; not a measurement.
{"formula": "HfTi6Bi", "space_group": "Amm2", "property": "orbital make-up of the electronic states", "method": {"name": "r²SCAN, with Löwdin's projections of the states", "program": "our DFT code", "known_error": "In our tests on 61 crystals, our DFT code and VASP agreed within 0.05 eV on a centre and 1 point on a share nine times in ten, but another choice of orbitals often changes a share by 10 to 60% of itself, and typically moves a centre by 0.1 eV, or by 0.3 for an early metal's d and 0.7 for a metal's p."}, "notes": ["Our DFT code projects the states on free atoms' orbitals, made orthogonal by Löwdin's method, and our own script averages over energy, so counts and shares are approximate.", "A shell's centre is the mean energy of the middle 80% of its filled states, over all its element's atoms, and its marks are the means around their 10% and 90% points. Its count includes its share of the bonds, so a formally empty shell has one too.", "Energies are from the Fermi level, and states are counted down to −17 eV. A shell may have gaps between its marks, so its centre is a mean and needn't be a level. Weight in a distant band can pull a mark far out, and the centre too.", "Densities of states are of both spins, and are converged to about 5%, except beside narrow peaks and in dips. Those at the Fermi level are averaged over about 0.1 eV, so beside a steep edge they take in its tail.", "The rest of the states lies in shells that aren't named, such as most elements' outer s, or in no orbital, as between the atoms. Most metals' empty p shells aren't projected on, so their neighbours' counts and shares take in part of that weight.", "These states are calculated without spin–orbit coupling, which would split Bi 6p and Hf 5d.", "The remaining notes are on the crystal's structure and ground state.", "r²SCAN can give a metal moments that are too large, or that the real one lacks, and can choose the wrong order."], "values": {"filled_shells": {"Hf 5d": {"electrons_per_atom": 3.2, "centre_eV": -1.39, "lower_mark_eV": -3.3, "upper_mark_eV": -0.4}, "Ti 3d": {"electrons_per_atom": 2.9, "centre_eV": -1.11, "lower_mark_eV": -2.8, "upper_mark_eV": -0.3}, "Bi 6s": {"electrons_per_atom": 1.6, "centre_eV": -11.91, "lower_mark_eV": -12.1, "upper_mark_eV": -9.5}, "Bi 6p": {"electrons_per_atom": 3.8, "centre_eV": -3.81, "lower_mark_eV": -5.3, "upper_mark_eV": -1.6}}, "states_at_the_fermi_level_per_eV_per_atom": 1.04, "mean_states_per_eV_per_atom_in_ranges_from_the_fermi_level": {"−1.5 to 0 eV": 1.36, "−0.3 to 0 eV": 1.0, "0 to 0.3 eV": 1.03, "0 to 1.5 eV": 1.01}, "shares_at_the_fermi_level_percent": {"Ti 3d": 79, "Hf 5d": 8, "Bi 6p": 2, "the rest": 11}, "states_at_the_fermi_level_per_eV_per_atom_of_its_element": {"Hf 5d": 0.65, "Ti 3d": 1.1, "Bi 6s": 0.013, "Bi 6p": 0.15}}, "structure": {"cell": {"a": 4.731, "b": 6.573, "c": 9.753}, "sites": [["Hf", "2a", 0, 0, 0], ["Ti", "2a", 0, 0, 0.5055], ["Ti", "2b", 0.5, 0, 0.2094], ["Ti", "4d", 0, 0.2183, 0.252], ["Ti", "4e", 0.5, 0.226, 0.4779], ["Bi", "2b", 0.5, 0, 0.7378]], "relaxed_in": "r²SCAN", "starting_structure": "a calculated one from the Alexandria database"}, "ground_state": {"method": "r²SCAN", "program": "our DFT code", "energy_above_hull_meV_per_atom": 69, "magnetic_order": "antiferromagnetic"}, "notes_on_the_results": {"notes": ["Within 1.5 eV of the Fermi level the density of states, per eV and atom and averaged over about 0.1 eV, is highest (1.92) at −0.60 eV. It stays above half of that from −1.58 to −0.18 eV, which reaches beyond those 1.5 eV. Within 1.5 eV of the Fermi level it is lowest (0.35) at +0.45 eV."]}, "run_times": {"this_property": ["Our DFT code, r²SCAN single point with density of states (16 atoms, 192 k-points, 980-point k-mesh for the density of states, spin-polarised): 3.9 min on 16 vCPUs (Intel Xeon)."]}}